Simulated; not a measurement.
{"formula": "Be2SnGeP4", "space_group": "I-4", "property": "electric field gradients and quadrupole couplings", "method": {"name": "r²SCAN", "program": "dft", "known_error": "In our tests on 74 crystals, 83 quadrupole couplings of various elements lay typically 10% from the measured ones, and within 25% four times in five, though small ones can be far off."}, "notes": ["The gradients are for atoms at rest. Vzz is the tensor's principal value of largest size. A coupling is the size of eQVzz/h, for the isotope's tabulated quadrupole moment Q (Stone, IAEA, INDC(NDS)-0833, 2021). A site's number counts its element's sites in the structure's order.", "Spin–orbit coupling is left out, which can move the gradients at and beside Sn. In our tests it moved some heavy elements' by next to nothing, and Bi's in Bi₂Se₃ by over half.", "The remaining notes are on the crystal's structure and ground state.", "The gap in r²SCAN is typically 20 to 30% too narrow, by our tests."], "values": {"sites": {"Be1": {"Vzz_1e21_V_per_m2": -0.091, "asymmetry": 0.0, "Vzz_axis": "along c", "isotope": "9Be", "quadrupole_coupling_size_MHz": 0.116, "highest_NQR_line_MHz": 0.058}, "Be2": {"Vzz_1e21_V_per_m2": 0.025, "asymmetry": 0.0, "Vzz_axis": "along c", "isotope": "9Be", "quadrupole_coupling_size_MHz": 0.032, "highest_NQR_line_MHz": 0.016}, "Sn": {"Vzz_1e21_V_per_m2": -0.147, "asymmetry": 0.0}, "Ge": {"Vzz_1e21_V_per_m2": 1.01, "asymmetry": 0.0, "isotope": "73Ge", "quadrupole_coupling_size_MHz": 4.77, "highest_NQR_line_MHz": 0.795}, "P": {"Vzz_1e21_V_per_m2": -8.29, "asymmetry": 0.62}}}, "structure": {"cell": {"a": 5.297, "c": 10.645}, "sites": [["Be", "2a", 0, 0, 0], ["Be", "2c", 0, 0.5, 0.25], ["Sn", "2b", 0, 0, 0.5], ["Ge", "2d", 0, 0.5, 0.75], ["P", "8g", 0.2121, 0.2351, 0.1302]], "relaxed_in": "r²SCAN", "starting_structure": "a calculated one from the Open Quantum Materials Database"}, "ground_state": {"method": "r²SCAN", "program": "dft", "energy_above_hull_meV_per_atom": 14, "magnetic_order": "none"}, "run_times": {"this_property": ["r²SCAN single point with electric field gradients (8 atoms, 245 k-points): 8 s on 4 vCPUs (Intel Xeon)."]}}